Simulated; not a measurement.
{"film": "amorphous HfO₂", "gas": "H₂", "bond": "Hf–O", "reaction": "Hf–O + H₂ → Hf–H + H–O", "method": "Plane-wave PAW DFT in VASP 6.6.1, at Γ, in fixed periodic cells with one molecule and no spin. The learned potential PET-MAD, with D3(BJ), proposed paths from each bond's roomiest sides, chose the bonds that DFT repeats, and chose the optimiser's steps. r²SCAN+rVV10 converged every minimum and saddle on its own forces at 400 eV, and relaxed down both sides of each saddle. Vibrations, and the energies that an outcome or a doubt quotes, are also at those settings. The other energies are single points at those structures, at 600 eV and with harder PAW datasets for most non-metals, in r²SCAN+rVV10, r²SCAN, rev-vdW-DF2 and PBE0-D3(BJ), of which the last three may prefer other structures. The top and the products were also tried as a triplet and with opposed spins, in r²SCAN+rVV10.", "cells": "The film is modelled by 6 periodic cells, with no surface, which were chosen from 12 for a low energy and a wide gap. First the learned potential PET-MAD-S 1.6 quenched them from the melt at a median of about 70 K/ps, with springs to keep hot anions from pairing. r²SCAN, in an earlier build of our DFT code, then aged each by keeping whichever of over 100 local disturbances lowered it, and r²SCAN+rVV10 relaxed it to zero stress. This record uses 3 of them, with their atoms relaxed again in VASP.", "atoms_in_a_cell": {"Hf": 36, "O": 72}, "check_against_measurements": "These reactions missed our check against the literature, which is thin, and covers only H₂O and H₂ at Si–O, Ge–O, Si–Si and Si–N. With zero-point energies, r²SCAN+rVV10's lowest energies of reaction were 0.5 to 1.6 eV under four measured enthalpies, in silica, a sodium silicate and amorphous silicon, with one sign right. That mean error of 1.1 eV, or 530% of their size, misses both our first mark of 35% and the looser 0.3 eV that replaced it. Looking afterwards, we found each measured value between our lowest and typical ones, so these quickly made cells' most strained bonds are probably weaker than those that such measurements see. Only two of three measured orders were right, as H₂ came out harder to free from silicon than from its nitride. Two barriers met their mark of 25% on average, which says little: H₂'s release from silicon was 36% too high, and SiO₂'s typical barrier for H₂O matched a value that a model only extrapolates from the growth of cracks.", "known_errors": "In 14 such reactions of small molecules, all four functionals put the top too low against CCSD(T), by 0.16 to 0.23 eV on average (12 to 18%). So their agreement doesn't bound the error, and a rate may be 10³ to 10⁴ times too high at 25 °C, though tunnelling would raise the true one. Their energies of reaction were 0.03 to 0.05 eV off (4 to 8%). At 26 bonds in films, none of them a sulphide or selenide, our second DFT code agreed in r²SCAN+rVV10 to about 0.01 eV (1 to 2%). So did a 2×2×2 mesh, but for In₂O₃ and silicon's Si–Si, where it was 0.05 to 0.08 eV higher (3 to 13%). The search can miss the molecule's lowest pose near a bond, which leaves a barrier too low. The rest is by the learned potential. In a cell twice as wide, tops moved by 0.05 eV on average (3%) and products by 0.08 eV (13%), mostly down. The choice of random bonds leaves a typical value unsure by about 0.2 eV (11% of a top, and 27% of an energy of reaction), and a lowest value depends on these cells' few most strained bonds. The search is less sure in a film with a metal. In three of six such cases, twice the effort found a top or products 0.3 to 0.4 eV lower (about half the lowest values' mean size). It moved medians by up to 0.4 eV (45% of their mean size) for H₂O, and by up to 1.9 eV (160%) for HBr in Al₂O₃, so a large molecule's typical values in a dense film mean little.", "definitions": "The molecule H–Y splits across one of the film's bonds M–X, to give M–Y and X–H. Here M is Hf, X is O, and Y is the molecule's other H. At a metal, Y usually ends among several cations, of which M is only one and needn't be the nearest, so a film's different bonds can give much the same products. Energies over the free gas include the strain of making room in a cell of fixed volume, which a surface would spare, and which can outweigh the bonds' own energies in a dense film or for a large molecule. The molecule reacts alone, inside the film. A second molecule, a surface, a charge or a radical can lower the barrier greatly. Other reactions, as where H goes to an atom that isn't bonded to M, weren't searched, and may be easier or end lower. These products too may lie lower once they have moved further apart. The top is the path's highest saddle, and the barrier counts from the lowest minimum found before it, which is usually the intact molecule near the bond or bound to M. Its way through the film to that minimum isn't included, and may be the slower step. The potential also proposed other forms of the molecule and of the products near the path's two ends, and the ways between those and the path weren't followed. The energy of reaction is that of the products' lowest form found. Where the film relaxed lower once the gas was taken away, energies count from that. Rates are for one bond, by harmonic transition-state theory, with no tunnelling or back reaction. Only the molecule, M, X and X's own H vibrate, none more softly than 60 cm⁻¹. A prefactor goes with the barrier as given, and so holds the zero-point term. The rate at 1 bar is the rate once there times the chance that a molecule is there, in equilibrium with an ideal gas, and free energies have each gas at 1 bar. The film needn't last at these temperatures.", "search": "The cells have 716 such bonds. The potential searched 24 at random, and 24 more whose tops or products were their cell's lowest in a quicker look at the rest. At the random ones it found a saddle at 20, products that didn't last at 3 and the molecule splitting at another bond first at 1. Those counts aren't DFT's.", "summary_eV": {"the lowest top over the free gas": {"r²SCAN+rVV10": 0.6, "r²SCAN": 0.74, "rev-vdW-DF2": 0.7, "PBE0-D3(BJ)": 0.56, "note": "M and X stay bonded. The path's stretches weren't all joined by saddles' own descents, so it may have a further hump."}, "the barrier at the bond with the lowest top": {"r²SCAN+rVV10": 0.65, "r²SCAN": 0.65, "rev-vdW-DF2": 0.67, "PBE0-D3(BJ)": 0.64, "note": "M and X stay bonded. The path's stretches weren't all joined by saddles' own descents, so it may have a further hump."}, "the lowest energy of reaction": {"r²SCAN+rVV10": 0.14, "r²SCAN": 0.29, "rev-vdW-DF2": 0.22, "PBE0-D3(BJ)": 0.01, "note": "M and X stay bonded."}, "a typical top over the free gas": {"r²SCAN+rVV10": 2.26, "r²SCAN": 2.39, "rev-vdW-DF2": 2.34, "PBE0-D3(BJ)": 2.11, "note": "It's over 3 bonds. M and X stay bonded at 3 of them. A doubt at one of them: The path's own end is only 0.08 eV under its top, so the way on to the products' lowest form may pass higher. A doubt at one of them: The path's own end is only 0.01 eV under its top, so the way on to the products' lowest form may pass higher."}, "a typical barrier": {"note": "None is given at a metal, where it would mostly measure dragging a bound molecule from another cation to a crowded bond."}, "a typical energy of reaction": {"r²SCAN+rVV10": 1.87, "r²SCAN": 2.0, "rev-vdW-DF2": 1.97, "PBE0-D3(BJ)": 1.69, "note": "It's over 3 bonds. M and X stay bonded at 3 of them."}}, "methods_agree_on": {"the sign of the lowest energy of reaction": true, "the sign of a typical energy of reaction": true, "the order of the bonds' tops": true, "the order of their energies of reaction": true}, "bonds": [{"cell": 1, "atoms_M_and_X": [24, 86], "chosen_for": "being typical", "outcome": "The path has one saddle. The barrier counts from another minimum of the molecule's, which lies 0.05 eV under the path's start. The molecule rests on another atom than M, and the barrier includes its move from there, where it may split more easily. With the rest of the film held, the reacting atoms have no unstable vibration at the top, so their softest stands in for it, and any rate is rougher. The products' lowest form is 0.48 eV under the path's own end. M and X stay bonded in the products.", "over_the_free_gas_and_the_bare_film_eV": {"before the top": {"r²SCAN+rVV10": 0.36, "r²SCAN": 0.51, "rev-vdW-DF2": 0.44, "PBE0-D3(BJ)": 0.3}, "top": {"r²SCAN+rVV10": 2.63, "r²SCAN": 2.76, "rev-vdW-DF2": 2.73, "PBE0-D3(BJ)": 2.5}, "products": {"r²SCAN+rVV10": 2.05, "r²SCAN": 2.18, "rev-vdW-DF2": 2.14, "PBE0-D3(BJ)": 1.88}}, "barrier_eV": {"r²SCAN+rVV10": 2.27, "r²SCAN": 2.25, "rev-vdW-DF2": 2.28, "PBE0-D3(BJ)": 2.2}, "r²SCAN+rVV10": {"zero-point_energies_to_add_eV": {"before the top": 0.17, "top": 0.18, "products": 0.26}, "bare_film": {"M's_neighbours_Å": "O 2.07, O 2.16, O 2.18, O 2.20, O 2.21, O 2.23, O 2.27, O 2.41", "X's_neighbours_Å": "Hf 2.08, Hf 2.09, Hf 2.20", "angles_at_X_from_M_degrees": [103, 144], "distances_Å": {"M–X": 2.2}, "Bader_charges": {"M": 2.68, "X": -1.3}, "gap_at_Γ_eV": {"r²SCAN+rVV10": 4.43, "PBE0-D3(BJ)": 6.33}}, "before the top": {"distances_Å": {"M–X": 2.19, "M–Y": 4.06, "Y–H": 0.75, "X–H": 5.03}, "Bader_charges": {"M": 2.68, "X": -1.3, "Y": -0.08, "H": 0.07}, "Y's_neighbours_Å": "H 0.75, Hf 2.23", "gap_at_Γ_eV": {"r²SCAN+rVV10": 4.44, "PBE0-D3(BJ)": 6.35}}, "top": {"distances_Å": {"M–X": 2.4, "M–Y": 2.16, "Y–H": 1.04, "X–H": 1.16}, "Bader_charges": {"M": 2.64, "X": -1.29, "Y": -0.47, "H": 0.44}, "other_bonds_changed": {"made": {"Hf–H(Y)": 1}, "parted": {"Hf–O": 1}}, "gap_at_Γ_eV": {"r²SCAN+rVV10": 4.1, "PBE0-D3(BJ)": 5.85}}, "products": {"distances_Å": {"M–X": 2.43, "M–Y": 1.94, "Y–H": 3.22, "X–H": 0.97}, "Bader_charges": {"M": 2.6, "X": -1.32, "Y": -0.56, "H": 0.63}, "Y's_neighbours_Å": "Hf 1.94, Hf 1.96", "other_bonds_changed": {"made": {"Hf–O": 1, "Hf–H(Y)": 1}, "parted": {"Hf–O": 1}}, "gap_at_Γ_eV": {"r²SCAN+rVV10": 3.91, "PBE0-D3(BJ)": 5.66}}, "atoms_about_M_at_the_top_Å": "Hf(M) 0.00 0.00 0.00; O 0.19 -1.97 -0.62; O -1.91 0.85 0.12; O 1.90 0.33 -0.91; H(H) -1.17 -1.01 1.50; H(Y) -1.64 -1.28 0.61; O -0.04 1.79 -1.33; O 1.53 -1.22 1.06; O -0.67 -0.41 -2.18; O(X) -0.55 -0.45 2.30; O 0.96 1.89 1.17; Hf 1.46 -1.06 3.06; O -2.42 -2.65 -1.17; O -1.12 -3.12 2.02; Hf -2.83 -2.83 0.83; O 1.58 0.93 3.67; O -3.28 -1.35 2.38; Hf -1.79 -1.30 3.81; O 0.06 -2.24 4.31; O -0.97 0.27 4.86", "rates": {"25 °C": {"log10_prefactor_per_s": 12.1, "log10_rate_once_there_per_s": -26.3, "log10_rate_at_1_bar_per_s": -40.3, "its_range_over_the_methods": [-42.4, -38.1], "free_energy_of_reaction_eV": 2.62}, "400 °C": {"log10_prefactor_per_s": 11.9, "log10_rate_once_there_per_s": -5.1, "log10_rate_at_1_bar_per_s": -14.6, "its_range_over_the_methods": [-15.6, -13.7], "free_energy_of_reaction_eV": 3.12}, "900 °C": {"log10_prefactor_per_s": 11.7, "log10_rate_once_there_per_s": 2.0, "log10_rate_at_1_bar_per_s": -6.0, "its_range_over_the_methods": [-6.5, -5.4], "free_energy_of_reaction_eV": 3.8}}}, "doubts": ["Some of these results are doubtful; see the notes after them."], "notes_on_the_results": {"doubts": ["The path's own end is only 0.08 eV under its top, so the way on to the products' lowest form may pass higher."]}}, {"cell": 1, "atoms_M_and_X": [27, 88], "chosen_for": "low products", "outcome": "The path has one saddle. The barrier counts from another minimum of the molecule's, which lies 0.35 eV under the path's start. The molecule rests on another atom than M, and the barrier includes its move from there, where it may split more easily. M and X stay bonded in the products.", "over_the_free_gas_and_the_bare_film_eV": {"before the top": {"r²SCAN+rVV10": 0.83, "r²SCAN": 0.96, "rev-vdW-DF2": 0.9, "PBE0-D3(BJ)": 0.76}, "top": {"r²SCAN+rVV10": 1.69, "r²SCAN": 1.82, "rev-vdW-DF2": 1.75, "PBE0-D3(BJ)": 1.65}, "products": {"r²SCAN+rVV10": 0.14, "r²SCAN": 0.29, "rev-vdW-DF2": 0.22, "PBE0-D3(BJ)": 0.01}}, "barrier_eV": {"r²SCAN+rVV10": 0.86, "r²SCAN": 0.86, "rev-vdW-DF2": 0.85, "PBE0-D3(BJ)": 0.89}, "r²SCAN+rVV10": {"zero-point_energies_to_add_eV": {"before the top": 0.22, "top": 0.14, "products": 0.24}, "top's_imaginary_wavenumber_with_the_rest_of_the_film_held_per_cm": 632, "bare_film": {"M's_neighbours_Å": "O 1.91, O 2.12, O 2.14, O 2.14, O 2.15, O 2.16", "X's_neighbours_Å": "Hf 1.91, Hf 1.93", "angles_at_X_from_M_degrees": [140], "distances_Å": {"M–X": 1.91}, "Bader_charges": {"M": 2.62, "X": -1.21}, "gap_at_Γ_eV": {"r²SCAN+rVV10": 4.43, "PBE0-D3(BJ)": 6.33}}, "before the top": {"distances_Å": {"M–X": 1.91, "M–Y": 3.66, "Y–H": 0.75, "X–H": 2.29}, "Bader_charges": {"M": 2.62, "X": -1.21, "Y": -0.08, "H": 0.06}, "Y's_neighbours_Å": "H 0.75, Hf 2.18", "other_bonds_changed": {"made": {"Hf–H(Y)": 1}}, "gap_at_Γ_eV": {"r²SCAN+rVV10": 4.42, "PBE0-D3(BJ)": 6.31}}, "top": {"distances_Å": {"M–X": 2.02, "M–Y": 2.41, "Y–H": 1.0, "X–H": 1.2}, "Bader_charges": {"M": 2.64, "X": -1.2, "Y": -0.46, "H": 0.4}, "other_bonds_changed": {"made": {"Hf–H(Y)": 1}}, "gap_at_Γ_eV": {"r²SCAN+rVV10": 3.97, "PBE0-D3(BJ)": 5.73}}, "products": {"distances_Å": {"M–X": 2.04, "M–Y": 2.02, "Y–H": 3.25, "X–H": 1.01}, "Bader_charges": {"M": 2.6, "X": -1.31, "Y": -0.56, "H": 0.67}, "Y's_neighbours_Å": "Hf 2.02, Hf 2.25, Hf 2.33", "gap_at_Γ_eV": {"r²SCAN+rVV10": 4.08, "PBE0-D3(BJ)": 5.84}}, "atoms_about_M_at_the_top_Å": "Hf(M) 0.00 0.00 0.00; O(X) -1.21 0.59 -1.51; O -0.77 -0.89 1.74; O -0.75 1.57 1.18; H(H) -1.95 0.61 -0.57; O 1.83 0.78 0.75; O -0.73 -1.96 -0.51; O 1.43 -0.57 -1.51; H(Y) -2.39 0.21 0.24; O 1.11 2.27 -1.54; Hf -2.38 0.58 2.16; Hf -2.76 -0.35 -2.45; O 0.51 0.92 -3.76; O -3.34 -1.35 1.57; O -3.89 -1.38 -1.03; O -3.54 1.55 -2.00; O -4.26 1.07 1.24; Hf -5.03 -0.68 0.47", "rates": {"25 °C": {"log10_prefactor_per_s": 14.0, "log10_rate_once_there_per_s": -0.5, "log10_rate_at_1_bar_per_s": -23.4, "its_range_over_the_methods": [-25.8, -22.8], "free_energy_of_reaction_eV": 0.69}, "400 °C": {"log10_prefactor_per_s": 13.3, "log10_rate_once_there_per_s": 6.9, "log10_rate_at_1_bar_per_s": -6.9, "its_range_over_the_methods": [-8.0, -6.6], "free_energy_of_reaction_eV": 1.22}, "900 °C": {"log10_prefactor_per_s": 13.1, "log10_rate_once_there_per_s": 9.4, "log10_rate_at_1_bar_per_s": -1.3, "its_range_over_the_methods": [-1.9, -1.1], "free_energy_of_reaction_eV": 1.94}}}}, {"cell": 1, "atoms_M_and_X": [36, 75], "chosen_for": "being typical", "outcome": "The path has one saddle. The barrier counts from another minimum of the molecule's, which lies 0.05 eV under the path's start. With the rest of the film held, the reacting atoms have no unstable vibration at the top, so their softest stands in for it, and any rate is rougher. M and X stay bonded in the products.", "over_the_free_gas_and_the_bare_film_eV": {"before the top": {"r²SCAN+rVV10": 0.36, "r²SCAN": 0.51, "rev-vdW-DF2": 0.44, "PBE0-D3(BJ)": 0.3}, "top": {"r²SCAN+rVV10": 2.18, "r²SCAN": 2.32, "rev-vdW-DF2": 2.26, "PBE0-D3(BJ)": 2.05}, "products": {"r²SCAN+rVV10": 2.02, "r²SCAN": 2.16, "rev-vdW-DF2": 2.11, "PBE0-D3(BJ)": 1.89}}, "barrier_eV": {"r²SCAN+rVV10": 1.81, "r²SCAN": 1.81, "rev-vdW-DF2": 1.82, "PBE0-D3(BJ)": 1.75}, "r²SCAN+rVV10": {"zero-point_energies_to_add_eV": {"before the top": 0.17, "top": 0.19, "products": 0.25}, "bare_film": {"M's_neighbours_Å": "O 2.11, O 2.12, O 2.17, O 2.17, O 2.17, O 2.19, O 2.21", "X's_neighbours_Å": "Hf 2.13, Hf 2.17, Hf 2.18, Hf 2.27", "angles_at_X_from_M_degrees": [101, 106, 130], "distances_Å": {"M–X": 2.17}, "Bader_charges": {"M": 2.66, "X": -1.31}, "gap_at_Γ_eV": {"r²SCAN+rVV10": 4.43, "PBE0-D3(BJ)": 6.33}}, "before the top": {"distances_Å": {"M–X": 2.17, "M–Y": 3.09, "Y–H": 0.75, "X–H": 3.55}, "Bader_charges": {"M": 2.67, "X": -1.31, "Y": 0.07, "H": -0.08}, "Y's_neighbours_Å": "H 0.75", "gap_at_Γ_eV": {"r²SCAN+rVV10": 4.44, "PBE0-D3(BJ)": 6.35}}, "top": {"distances_Å": {"M–X": 2.15, "M–Y": 1.92, "Y–H": 1.54, "X–H": 1.01}, "Bader_charges": {"M": 2.57, "X": -1.33, "Y": -0.51, "H": 0.61}, "gap_at_Γ_eV": {"r²SCAN+rVV10": 3.31, "PBE0-D3(BJ)": 4.97}}, "products": {"distances_Å": {"M–X": 2.13, "M–Y": 1.92, "Y–H": 2.27, "X–H": 0.98}, "Bader_charges": {"M": 2.57, "X": -1.32, "Y": -0.52, "H": 0.64}, "Y's_neighbours_Å": "Hf 1.92, Hf 2.39", "other_bonds_changed": {"made": {"Hf–O": 1}, "parted": {"Hf–O(X)": 1}}, "gap_at_Γ_eV": {"r²SCAN+rVV10": 3.13, "PBE0-D3(BJ)": 4.8}}, "atoms_about_M_at_the_top_Å": "Hf(M) 0.00 0.00 0.00; H(Y) -0.41 1.72 -0.73; H(H) 1.09 1.50 -1.02; O(X) 1.83 1.01 -0.53; O -1.12 -1.44 1.18; O -1.81 -0.30 -1.21; O 0.37 -0.04 -2.17; O -0.38 1.44 1.63; O 0.53 -2.02 -0.73; O 1.70 -0.37 1.47; Hf 3.50 -0.62 0.24; O 3.01 -1.29 -1.72; Hf 2.09 0.08 -3.09; O -2.28 2.92 0.51; O 1.11 3.59 -0.61; O 2.59 2.34 1.61; Hf -0.59 3.99 0.46; Hf 3.01 2.83 -0.51; O 2.81 1.92 -2.57; O -2.92 2.29 -2.21; O 4.32 1.26 0.12; O -1.10 4.41 -1.67", "rates": {"25 °C": {"log10_prefactor_per_s": 12.0, "log10_rate_once_there_per_s": -18.6, "log10_rate_at_1_bar_per_s": -32.6, "its_range_over_the_methods": [-35.0, -30.5], "free_energy_of_reaction_eV": 2.57}, "400 °C": {"log10_prefactor_per_s": 12.2, "log10_rate_once_there_per_s": -1.4, "log10_rate_at_1_bar_per_s": -11.0, "its_range_over_the_methods": [-12.0, -10.0], "free_energy_of_reaction_eV": 3.08}, "900 °C": {"log10_prefactor_per_s": 12.1, "log10_rate_once_there_per_s": 4.3, "log10_rate_at_1_bar_per_s": -3.7, "its_range_over_the_methods": [-4.3, -3.1], "free_energy_of_reaction_eV": 3.76}}}}, {"cell": 2, "atoms_M_and_X": [15, 106], "chosen_for": "being typical", "no_result": "r²SCAN+rVV10 gave no result here. The products fell back."}, {"cell": 2, "atoms_M_and_X": [30, 50], "chosen_for": "being typical", "no_result": "r²SCAN+rVV10 gave no result here. The products fell back."}, {"cell": 2, "atoms_M_and_X": [36, 59], "chosen_for": "being typical", "outcome": "The path has one saddle. The molecule rests on another atom than M, and the barrier includes its move from there, where it may split more easily. With the rest of the film held, the reacting atoms have no unstable vibration at the top, so their softest stands in for it, and any rate is rougher. The products' lowest form is 0.42 eV under the path's own end. M and X stay bonded in the products.", "over_the_free_gas_and_the_bare_film_eV": {"before the top": {"r²SCAN+rVV10": 1.23, "r²SCAN": 1.36, "rev-vdW-DF2": 1.31, "PBE0-D3(BJ)": 1.13}, "top": {"r²SCAN+rVV10": 1.97, "r²SCAN": 2.1, "rev-vdW-DF2": 2.04, "PBE0-D3(BJ)": 1.77}, "products": {"r²SCAN+rVV10": 1.54, "r²SCAN": 1.66, "rev-vdW-DF2": 1.65, "PBE0-D3(BJ)": 1.31}}, "barrier_eV": {"r²SCAN+rVV10": 0.73, "r²SCAN": 0.74, "rev-vdW-DF2": 0.73, "PBE0-D3(BJ)": 0.64}, "r²SCAN+rVV10": {"zero-point_energies_to_add_eV": {"before the top": 0.24, "top": 0.23, "products": 0.29}, "bare_film": {"M's_neighbours_Å": "O 1.97, O 1.98, O 1.98, O 2.00, O 2.27", "X's_neighbours_Å": "Hf 2.00, Hf 2.20, Hf 2.22, Hf 2.55", "angles_at_X_from_M_degrees": [102, 108, 123], "distances_Å": {"M–X": 2.0}, "Bader_charges": {"M": 2.59, "X": -1.33}, "gap_at_Γ_eV": {"r²SCAN+rVV10": 4.24, "PBE0-D3(BJ)": 6.11}}, "before the top": {"distances_Å": {"M–X": 1.99, "M–Y": 2.77, "Y–H": 0.76, "X–H": 2.32}, "Bader_charges": {"M": 2.58, "X": -1.32, "Y": -0.06, "H": 0.03}, "Y's_neighbours_Å": "H 0.76, Hf 2.12", "other_bonds_changed": {"made": {"Hf–H(Y)": 1}}, "gap_at_Γ_eV": {"r²SCAN+rVV10": 4.28, "PBE0-D3(BJ)": 6.15}}, "top": {"distances_Å": {"M–X": 2.11, "M–Y": 1.98, "Y–H": 2.01, "X–H": 0.98}, "Bader_charges": {"M": 2.53, "X": -1.32, "Y": -0.57, "H": 0.62}, "other_bonds_changed": {"parted": {"Hf–O(X)": 1}}, "gap_at_Γ_eV": {"r²SCAN+rVV10": 4.07, "PBE0-D3(BJ)": 5.83}}, "products": {"distances_Å": {"M–X": 2.11, "M–Y": 1.91, "Y–H": 3.21, "X–H": 1.01}, "Bader_charges": {"M": 2.54, "X": -1.33, "Y": -0.55, "H": 0.62}, "Y's_neighbours_Å": "Hf 1.91, Hf 2.01", "other_bonds_changed": {"made": {"Hf–H(Y)": 1}, "parted": {"Hf–O(X)": 1, "Hf–O": 1}}, "gap_at_Γ_eV": {"r²SCAN+rVV10": 4.1, "PBE0-D3(BJ)": 5.86}}, "atoms_about_M_at_the_top_Å": "Hf(M) 0.00 0.00 0.00; O 0.65 -1.05 -1.53; H(Y) -1.98 -0.08 0.07; O -0.72 1.50 -1.14; O 1.37 1.45 0.36; O(X) -0.61 -0.30 1.99; O 1.64 -1.36 1.02; O -0.65 -2.45 0.22; H(H) -1.53 -0.64 1.95; Hf 0.22 -2.36 2.33; O -2.51 -1.75 -1.39; O -2.49 1.77 1.47; Hf -2.71 1.95 -0.68; O -0.06 2.24 2.70; Hf -2.87 -2.28 0.59; O -1.81 -2.50 2.38; O -2.77 1.11 -2.53; Hf -1.50 1.03 3.55; O -0.29 -0.45 4.42; O -4.28 -0.87 0.98; O -3.14 -0.19 3.33; O -4.61 1.36 -0.08", "rates": {"25 °C": {"log10_prefactor_per_s": 12.9, "log10_rate_once_there_per_s": 0.5, "log10_rate_at_1_bar_per_s": -29.6, "its_range_over_the_methods": [-31.9, -26.3], "free_energy_of_reaction_eV": 2.14}, "400 °C": {"log10_prefactor_per_s": 12.8, "log10_rate_once_there_per_s": 7.4, "log10_rate_at_1_bar_per_s": -9.7, "its_range_over_the_methods": [-10.7, -8.3], "free_energy_of_reaction_eV": 2.68}, "900 °C": {"log10_prefactor_per_s": 12.8, "log10_rate_once_there_per_s": 9.6, "log10_rate_at_1_bar_per_s": -3.0, "its_range_over_the_methods": [-3.6, -2.2], "free_energy_of_reaction_eV": 3.41}}}, "doubts": ["Some of these results are doubtful; see the notes after them."], "notes_on_the_results": {"doubts": ["The path's own end is only 0.01 eV under its top, so the way on to the products' lowest form may pass higher."]}}, {"cell": 3, "atoms_M_and_X": [6, 75], "chosen_for": "being typical", "no_result": "r²SCAN+rVV10 gave no result here. The products fell back."}, {"cell": 3, "atoms_M_and_X": [13, 47], "chosen_for": "a low top", "outcome": "The path has one saddle.", "over_the_free_gas_and_the_bare_film_eV": {"before the top": {"r²SCAN+rVV10": 0.45, "r²SCAN": 0.58, "rev-vdW-DF2": 0.55, "PBE0-D3(BJ)": 0.4}, "top": {"r²SCAN+rVV10": 0.79, "r²SCAN": 0.92, "rev-vdW-DF2": 0.88, "PBE0-D3(BJ)": 0.75}, "products": {"r²SCAN+rVV10": 0.39, "r²SCAN": 0.52, "rev-vdW-DF2": 0.49, "PBE0-D3(BJ)": 0.26}}, "barrier_eV": {"r²SCAN+rVV10": 0.33, "r²SCAN": 0.34, "rev-vdW-DF2": 0.33, "PBE0-D3(BJ)": 0.35}, "r²SCAN+rVV10": {"zero-point_energies_to_add_eV": {"before the top": 0.17, "top": 0.09, "products": 0.26}, "top's_imaginary_wavenumber_with_the_rest_of_the_film_held_per_cm": 586, "bare_film": {"M's_neighbours_Å": "O 2.01, O 2.03, O 2.06, O 2.09, O 2.15, O 2.35", "X's_neighbours_Å": "Hf 2.03, Hf 2.08, Hf 2.35", "angles_at_X_from_M_degrees": [101, 139], "distances_Å": {"M–X": 2.35}, "Bader_charges": {"M": 2.64, "X": -1.3}, "gap_at_Γ_eV": {"r²SCAN+rVV10": 4.54, "PBE0-D3(BJ)": 6.44}}, "before the top": {"distances_Å": {"M–X": 2.42, "M–Y": 2.54, "Y–H": 0.75, "X–H": 2.21}, "Bader_charges": {"M": 2.64, "X": -1.28, "Y": -0.08, "H": 0.06}, "Y's_neighbours_Å": "H 0.75", "gap_at_Γ_eV": {"r²SCAN+rVV10": 4.59, "PBE0-D3(BJ)": 6.5}}, "top": {"distances_Å": {"M–X": 2.66, "M–Y": 2.25, "Y–H": 1.0, "X–H": 1.23}, "Bader_charges": {"M": 2.62, "X": -1.26, "Y": -0.46, "H": 0.4}, "gap_at_Γ_eV": {"r²SCAN+rVV10": 4.49, "PBE0-D3(BJ)": 6.23}}, "products": {"distances_Å": {"M–X": 3.02, "M–Y": 2.04, "Y–H": 2.06, "X–H": 0.98}, "Bader_charges": {"M": 2.57, "X": -1.32, "Y": -0.55, "H": 0.64}, "Y's_neighbours_Å": "Hf 1.95, Hf 2.04", "other_bonds_changed": {"made": {"Hf–O": 1, "Hf–H(Y)": 1}, "parted": {"Hf–O": 1}}, "gap_at_Γ_eV": {"r²SCAN+rVV10": 4.54, "PBE0-D3(BJ)": 6.29}}, "atoms_about_M_at_the_top_Å": "Hf(M) 0.00 0.00 0.00; O 1.94 0.34 -0.41; O -0.38 -0.75 1.83; O -0.72 -0.03 -1.95; O -1.71 1.19 0.16; O 0.04 -2.05 -0.55; H(Y) 0.38 1.59 1.54; H(H) 0.37 2.17 0.73; O(X) 0.57 2.56 -0.42; Hf 2.64 2.29 -0.42; Hf -0.27 0.48 3.55; O -1.08 2.40 -2.54; O -1.66 1.89 2.93; O 1.95 0.93 3.28; O 2.89 2.96 1.45; Hf -0.03 4.04 -1.79; O 2.13 4.14 -1.60; Hf 2.03 3.01 3.53", "rates": {"25 °C": {"log10_prefactor_per_s": 13.9, "log10_rate_once_there_per_s": 8.2, "log10_rate_at_1_bar_per_s": -7.4, "its_range_over_the_methods": [-9.7, -6.7], "free_energy_of_reaction_eV": 0.96}, "400 °C": {"log10_prefactor_per_s": 13.1, "log10_rate_once_there_per_s": 10.6, "log10_rate_at_1_bar_per_s": 0.3, "its_range_over_the_methods": [-0.7, 0.6], "free_energy_of_reaction_eV": 1.47}, "900 °C": {"log10_prefactor_per_s": 12.8, "log10_rate_once_there_per_s": 11.4, "log10_rate_at_1_bar_per_s": 2.9, "its_range_over_the_methods": [2.3, 3.1], "free_energy_of_reaction_eV": 2.17}}}}, {"cell": 3, "atoms_M_and_X": [31, 42], "chosen_for": "a low top", "outcome": "The path has one saddle. The barrier counts from another minimum of the molecule's, which lies 0.00 eV over the path's start. M and X stay bonded in the products.", "over_the_free_gas_and_the_bare_film_eV": {"before the top": {"r²SCAN+rVV10": -0.05, "r²SCAN": 0.09, "rev-vdW-DF2": 0.03, "PBE0-D3(BJ)": -0.08}, "top": {"r²SCAN+rVV10": 0.6, "r²SCAN": 0.74, "rev-vdW-DF2": 0.7, "PBE0-D3(BJ)": 0.56}, "products": {"r²SCAN+rVV10": 0.27, "r²SCAN": 0.41, "rev-vdW-DF2": 0.42, "PBE0-D3(BJ)": 0.11}}, "barrier_eV": {"r²SCAN+rVV10": 0.65, "r²SCAN": 0.65, "rev-vdW-DF2": 0.67, "PBE0-D3(BJ)": 0.64}, "r²SCAN+rVV10": {"zero-point_energies_to_add_eV": {"before the top": 0.15, "top": 0.11, "products": 0.24}, "top's_imaginary_wavenumber_with_the_rest_of_the_film_held_per_cm": 775, "bare_film": {"M's_neighbours_Å": "O 1.92, O 2.05, O 2.10, O 2.12, O 2.12, O 2.39, O 2.75", "X's_neighbours_Å": "Hf 1.92, Hf 2.01", "angles_at_X_from_M_degrees": [113], "distances_Å": {"M–X": 1.92}, "Bader_charges": {"M": 2.59, "X": -1.23}, "gap_at_Γ_eV": {"r²SCAN+rVV10": 4.54, "PBE0-D3(BJ)": 6.44}}, "before the top": {"distances_Å": {"M–X": 1.93, "M–Y": 2.79, "Y–H": 0.76, "X–H": 2.93}, "Bader_charges": {"M": 2.59, "X": -1.23, "Y": -0.02, "H": 0.01}, "Y's_neighbours_Å": "H 0.76", "gap_at_Γ_eV": {"r²SCAN+rVV10": 4.59, "PBE0-D3(BJ)": 6.49}}, "top": {"distances_Å": {"M–X": 2.02, "M–Y": 2.8, "Y–H": 1.05, "X–H": 1.2}, "Bader_charges": {"M": 2.62, "X": -1.25, "Y": -0.45, "H": 0.44}, "other_bonds_changed": {"made": {"Hf–H(Y)": 1}}, "gap_at_Γ_eV": {"r²SCAN+rVV10": 4.44, "PBE0-D3(BJ)": 6.19}}, "products": {"distances_Å": {"M–X": 2.05, "M–Y": 2.07, "Y–H": 2.01, "X–H": 0.97}, "Bader_charges": {"M": 2.59, "X": -1.31, "Y": -0.54, "H": 0.64}, "Y's_neighbours_Å": "Hf 2.01, Hf 2.07", "other_bonds_changed": {"made": {"Hf–H(Y)": 1}}, "gap_at_Γ_eV": {"r²SCAN+rVV10": 4.47, "PBE0-D3(BJ)": 6.22}}, "atoms_about_M_at_the_top_Å": "Hf(M) 0.00 0.00 0.00; O(X) -0.40 -1.85 -0.70; O -0.12 1.51 -1.34; O -0.42 0.36 2.00; O -2.05 0.18 -0.46; O 1.58 -0.92 1.07; H(H) -1.21 -2.03 0.17; O 1.66 -0.50 -1.64; O 2.08 1.51 0.20; H(Y) -1.86 -1.85 0.97; Hf 0.53 -2.21 -2.53; O -0.88 -0.76 -3.33; Hf -3.50 -1.32 -0.04; O -3.50 0.29 1.72; O -0.44 -4.06 -2.19; O -2.32 -1.24 3.81; O -3.21 -3.36 -0.34; O -4.64 -2.26 1.36; O -2.74 -3.81 2.90", "rates": {"25 °C": {"log10_prefactor_per_s": 13.2, "log10_rate_once_there_per_s": 2.1, "log10_rate_at_1_bar_per_s": -4.6, "its_range_over_the_methods": [-6.9, -3.9], "free_energy_of_reaction_eV": 0.82}, "400 °C": {"log10_prefactor_per_s": 12.7, "log10_rate_once_there_per_s": 7.8, "log10_rate_at_1_bar_per_s": 1.5, "its_range_over_the_methods": [0.4, 1.8], "free_energy_of_reaction_eV": 1.31}, "900 °C": {"log10_prefactor_per_s": 12.5, "log10_rate_once_there_per_s": 9.7, "log10_rate_at_1_bar_per_s": 3.6, "its_range_over_the_methods": [3.0, 3.7], "free_energy_of_reaction_eV": 1.98}}}, "doubts": ["Some of these results are doubtful; see the notes after them."], "notes_on_the_results": {"doubts": ["The path's stretches weren't all joined by saddles' own descents, so it may have a further hump."]}}], "run_times": ["r²SCAN+rVV10 relaxation of the film alone, in VASP, 3 runs (108 atoms): 237 to 592 s each on 16 vCPUs (AMD EPYC, Intel Xeon).", "a search for the reaction's paths with the learned potential PET-MAD and D3(BJ), 3 runs (110 atoms): 5,193 to 9,660 s each on 8 vCPUs (AMD EPYC).", "r²SCAN+rVV10 search for the saddle and its two sides, in VASP, with the learned potential PET-MAD choosing the steps, 9 runs (110 atoms): 2,120 to 10,435 s each on 16 vCPUs (AMD EPYC, Intel Xeon).", "r²SCAN+rVV10 relaxation of the products, in VASP, with the learned potential PET-MAD choosing the steps, 9 runs (110 atoms): 234 to 1,028 s each on 16 vCPUs (AMD EPYC, Intel Xeon).", "single points in r²SCAN+rVV10, then rev-vdW-DF2, then r²SCAN, then PBE0-D3(BJ), in VASP, 22 runs (2 to 110 atoms): 162 to 4,014 s each on 16 vCPUs (AMD EPYC, Intel Xeon).", "r²SCAN+rVV10 vibrations of the reacting atoms, by finite differences, in VASP, 24 runs (108 to 110 atoms): 884 to 2,696 s each on 16 vCPUs (AMD EPYC, Intel Xeon).", "r²SCAN+rVV10 single points with no spin, opposed spins and as a triplet, in VASP, 12 runs (110 atoms): 965 to 3,242 s each on 16 vCPUs (AMD EPYC, Intel Xeon).", "r²SCAN+rVV10 relaxation of the film once the gas is taken out, in VASP, with the learned potential PET-MAD choosing the steps, 6 runs (108 atoms): 270 to 530 s each on 16 vCPUs (AMD EPYC, Intel Xeon).", "r²SCAN+rVV10 relaxation and vibrations of the free gas, in VASP (2 atoms): 198 s on 16 vCPUs (AMD EPYC)."]}